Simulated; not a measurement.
{"fragment": "CH3O", "formula": "CH3O", "covered_by": "hfac*, 3 in the cell, or 1.9 a nm²", "abbreviations": {"hfac": "hexafluoroacetylacetonate, C5HO2F6"}, "face": "Ir(111)", "about": "Part of a network of reactions for the thermal atomic layer deposition of Ir on itself. The slab was cut from the crystal at rev-vdW-DF2's lattice (a = 3.859 Å), and is 11.1 Å thick, with its lowest 67% of atoms held. In rev-vdW-DF2's tests of this slab with Cl, CO and an adatom, a finer k-mesh than the energies' moved an energy of adsorption by up to 0.02 eV (1.0%), a wider cell (where the site was the same) by 0.05 eV (2.3%), and more held layers by 0.06 eV (2.9%), where the percentages are of those energies' mean size.", "method": "Plane-wave PAW DFT in our DFT code. rev-vdW-DF2 made the structures and vibrations, from starts that learned potentials proposed, and r²SCAN+rVV10, optB88-vdW and RPBE are single points on those structures. optB88-vdW is close kin to rev-vdW-DF2, so their agreement shows little. RPBE has no dispersion, so it binds large fragments too weakly, to the slab and to each other. A star marks what is adsorbed. Energies are electronic, with no zero-point energy unless they say so. PET-MAD ran with D3 dispersion. The slab is Ir150, with its lowest 100 atoms held, in a cell of 1.61 nm² by 30 Å, with a dipole correction. Its k-mesh is 2×2 shifted for structures and 3×3 shifted for energies, which are extrapolated from a Gaussian smearing of 0.2 eV. Each energy had a search for lower electronic states. rev-vdW-DF2's also tested for a magnet, and the other methods have spin only where it found one. In a bond or a structure the slab's atoms are marked (s) and the layer's (l), and z is from the slab's highest atom under the layer alone. Atoms count as bonded within 1.22 times the sum of their covalent radii plus 0.1 Å, and hollows of different stacking aren't told apart. Wavenumbers are with the slab held still, so by the reduced mass the stretch of a bond to one of its atoms is too low, by up to about half where that atom is much the lighter. The layer is held still too, so the stretch of a heavy atom's bond to one of its light atoms can be several times too low. The layer's copies are spectators, and whatever the equation names is added to them. Every structure has that same count, which stay whole on the slab but are arranged anew, and its energy is taken against the layer alone, as its own search arranged it, which needn't be the lowest way. What is added can squeeze the spectators into the rest of a small cell, which can cost more than on a wide face at this coverage. Only a metal atom that is added, bare or in a complex, may bond to spectators, and not if one of its ligands is their like. Any other bond to one counts as another species, and so as another step. Whether such a layer would form, or last at a process's temperature, isn't tested here.", "the_layer_alone_in_rev-vdW-DF2": {"copies_by_their_bonds": {"C to 1 Ir (×2); O to 1 Ir (×2)": 3}}, "known_errors": ["Against 9 binding energies of H, O and small molecules on Ru, Rh and Ir, derived from measurements, the mean absolute error was 0.33 eV (29% of the mean size) in rev-vdW-DF2, 0.49 (43%) in r²SCAN+rVV10, 0.33 (29%) in optB88-vdW and 0.29 (25%) in RPBE. In rev-vdW-DF2, all of them were too strong. RPBE's error is mostly that of NH₃ and two alkanes, which it binds too weakly or not at all. In rev-vdW-DF2, 7 differences between them of over 0.2 eV (0.61 on average) were 25% off, and 100% had the right sign. So rev-vdW-DF2 missed our pass mark (0.2 eV and 25%, with differences under 50% off and 85% right in sign). Trends between faces are barely tested. No measured case had a halogen, a precursor or a large ligand, or was on Mo or a compound.", "That check is of clean faces. Among spectators only two values were checked, water's binding among O on Ru and CO's barrier to burning among O on Rh (with 0.44 of a layer, against the measured 0.5), and the mean absolute error was 0.18 eV (20% of the mean size) in rev-vdW-DF2, 0.33 (37%) in r²SCAN+rVV10, 0.18 (21%) in optB88-vdW and 0.27 (30%) in RPBE. These are too few for a pass.", "A lower arrangement may exist. A fragment that is no step's reactant has seldom had such a start.", "Of 161 random states and tops on covered faces, a search twice as long from another seed found one lower by over 0.1 eV for 29 (18%), by 1.12 eV at most, and only a higher one for 25. It found one for 1 of the 2 that had none.", "In 14 random cases with no spin in the narrower cells, VASP's r²SCAN+rVV10 gave the saddles' heights over their two ends within 0.008 eV of this program's on average (1.0% of their mean size), and 0.04 eV at worst."], "search": "The learned potential PET-MAD relaxed 73 starts, and then 32 changes to the lowest. Some were set aside, as it bonded to a spectator (7 starts); it broke up (2 starts). Another learned potential relaxed the lowest again. DFT relaxed 4 of the proposed structures.", "reaction": "CH4(g) + H2O(g) → CH3O* + 1.5 H2(g)", "its_energy_eV": {"covered": {"rev-vdW-DF2": 1.06, "r²SCAN+rVV10": 1.03, "optB88-vdW": 0.95, "RPBE": 2.1, "range": "1.15 eV, 89% of their mean size (0.11 eV without RPBE)", "signs": "agree"}, "clean": {"rev-vdW-DF2": 1.13, "r²SCAN+rVV10": 1.09, "optB88-vdW": 1.07, "RPBE": 1.99}}, "rise_from_the_clean_face_eV": {"rev-vdW-DF2": -0.06, "r²SCAN+rVV10": -0.06, "optB88-vdW": -0.11, "RPBE": 0.11, "range": "0.22 eV, of values near zero (0.05 eV without RPBE)", "signs": "differ, but only by RPBE's"}, "in_rev-vdW-DF2": {"bonded": "O to 3 Ir", "bonded_on_the_clean_face": "O to 3 Ir", "bonds_to_the_slab_Å": {"O5–Ir(s)": [2.19, 2.19, 2.19]}, "own_bonds_Å": {"C1–H2": 1.1, "C1–H3": 1.1, "C1–H4": 1.1, "C1–O5": 1.45}, "bader_charge_e": -0.34, "bader_charges_e": {"C1": 0.44, "H2": 0.06, "H3": 0.06, "H4": 0.06, "O5": -0.96}, "work_function_eV": {"the_layer_alone": 6.14, "with_it": 5.88}, "wavenumbers_cm-1": "120 122 218 284 310 313 928 1117 1118 1401 1418 1419 2951 3045 3047", "to_the_nearest_spectators_Å": ["H2–F(l) 2.75", "H3–F(l) 2.76", "H4–F(l) 2.77"], "structure_Å": "C1 0.00 0.00 2.84; H2 -0.04 1.04 3.18; H3 -0.88 -0.55 3.18; H4 0.92 -0.49 3.18; O5 0.00 -0.01 1.39; Ir(s) 1.39 0.79 -0.09; Ir(s) -1.39 0.79 -0.10; Ir(s) 0.00 -1.61 -0.10; F(l) 1.66 3.21 3.24; F(l) -3.62 -0.19 3.24; F(l) 1.97 -3.05 3.24"}, "notes": ["Some of the clean face's values are from a cell of another width."], "run_times": ["a search for a fragment's layers with the learned potential PET-MAD (234 atoms): 5,997 s on 16 vCPUs (AMD EPYC).", "anneals by molecular dynamics, and relaxations with a learned potential, and not DFT (192 atoms): 169 s on one shared H100.", "relaxations with a learned potential, and not DFT, 2 runs (192 to 197 atoms): 1 to 3 s each on one shared H100.", "rev-vdW-DF2 relaxation of a slab in our DFT code, 8 runs (192 to 197 atoms): 476 to 2,389 s each on 16 vCPUs (AMD EPYC, Intel Xeon).", "a run of our DFT code that needed more memory, 4 runs (192 to 197 atoms): 383 to 481 s each on 16 vCPUs (AMD EPYC, Intel Xeon).", "a run of our DFT code that needed more memory (192 atoms): 1,212 s on 32 vCPUs (AMD EPYC).", "rev-vdW-DF2 single point on a slab in our DFT code, with a search for lower electronic states (192 atoms): 1,584 s on 60 vCPUs (Intel Xeon).", "a search for a fragment's poses with the learned potential PET-MAD (155 atoms): 706 s on 16 vCPUs (Intel Xeon).", "a search for a fragment's poses among spectators with the learned potential PET-MAD (197 atoms): 1,106 s on 16 vCPUs (AMD EPYC).", "rev-vdW-DF2 single point on a slab in our DFT code, with a search for lower electronic states, 3 runs (192 to 197 atoms): 783 to 1,761 s each on 32 vCPUs (AMD EPYC, Intel Xeon).", "r²SCAN+rVV10 single point on a slab in our DFT code, with a search for lower electronic states, 2 runs (192 to 197 atoms): 1,039 to 1,102 s each on 16 vCPUs (AMD EPYC, Intel Xeon).", "optB88-vdW single point on a slab in our DFT code, with a search for lower electronic states, 2 runs (192 to 197 atoms): 357 to 447 s each on 16 vCPUs (AMD EPYC, Intel Xeon).", "RPBE single point on a slab in our DFT code, with a search for lower electronic states, 2 runs (192 to 197 atoms): 234 to 304 s each on 16 vCPUs (AMD EPYC, Intel Xeon).", "rev-vdW-DF2 single point on a slab in our DFT code, with a search for lower electronic states (192 atoms): 203 s on 16 vCPUs (AMD EPYC).", "rev-vdW-DF2 force constants of an adsorbate by finite differences in our DFT code (197 atoms): 2,375 s on 16 vCPUs (AMD EPYC)."]}